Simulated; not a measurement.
{"formula": "Zn2P2S6", "space_group": "C2/m", "property": "point defect", "of": {"defect": "S vacancy", "site": ["S", "8j", 0.2474, 0.3345, 0.2474]}, "method": {"name": "DD-RSH-CAM supercell at one k-point, with the atoms held where r²SCAN+rVV10 left them after a search in PBEsol, and corrected for its size", "program": "VASP 6.6.1, with our DFT code for the band gap and the permittivities, and pydefect 0.10.1 for the correction", "known_error": "Seven anion vacancies' levels were 0.2 eV from measured ones on average."}, "notes": ["The remaining notes are on the crystal's structure and ground state.", "The gap in r²SCAN+rVV10 is typically 20 to 30% too narrow, by our tests."], "caution": "Some of these results are doubtful; see the notes after them.", "structure": {"cell": {"a": 5.946, "b": 10.297, "c": 6.758, "beta": 106.93}, "sites": [["Zn", "4g", 0, 0.1674, 0], ["P", "4i", 0.4434, 0, 0.8303], ["S", "4i", 0.2505, 0, 0.2462], ["S", "8j", 0.2474, 0.3345, 0.2474]], "relaxed_in": "r²SCAN+rVV10", "starting_structure": "a calculated one from the Materials Project"}, "values": {"host_band_gap_eV": 3.71, "stable_charges": null, "transition_levels": [{"charges": "+2/0", "above_valence_band_eV": 0.52, "below_conduction_band_eV": 3.19}, {"charges": "0/-2", "above_valence_band_eV": null, "below_conduction_band_eV": null}]}, "ground_state": {"method": "r²SCAN+rVV10", "program": "our DFT code", "energy_above_hull_meV_per_atom": 0, "magnetic_order": "none"}, "notes_on_the_results": {"notes": ["Charges from +2 to −2 were calculated, in a supercell of 50 atoms whose images lie 10.2 Å apart. There, at one mean-value k-point, away from Γ, VASP relaxed ten defect structures with PBEsol, and then, with r²SCAN+rVV10, the best at each charge that the defect held. A relaxation stops, often at its first step in the second functional, once it is predicted to gain under 4 meV more in the first or 8 meV in the second, and that gain is counted. One that runs out of steps may have up to 50 meV left. The size correction (after Kumagai and Oba) uses a static permittivity of 5.0 to 18.0 by axis. Of two sites it is on the one that is lowest at a charge of 0, by 0.04 eV in PBEsol. Its other charges were started only there, and on another site its levels may differ.", "VASP then ran DD-RSH-CAM on five of the defect's structures and on the perfect cell, with the atoms held. Those are the states that were stable in r²SCAN or might become so, and the hybrid hasn't tested any other charge. The valence-band top is the perfect cell's highest level, moved by r²SCAN's step from its k-point to the true top, and the gap of 3.7 eV is DD-RSH-CAM's by our DFT code. DD-RSH-CAM's share of exact exchange falls from 100% at short range to 17% at long range, which is the inverse of the crystal's electronic permittivity, and is half way between at 0.4 Å.", "The study in r²SCAN has these doubts. At a charge of −2, but for the move of the conduction-band bottom to HSE06's, electrons are bound hardly more deeply than in the perfect crystal, if at all, and may lie on the host. So that charge isn't counted. The charge +1 misses being stable by 0.43 eV. But its hole is taken to move with the valence-band top from r²SCAN to HSE06, which adds 0.43 eV, while those at +2 aren't, in much the same structure. So it may be stable, and its energy and levels aren't settled. A separate search, for the crystal's doping limits, found this defect lower, with a formation energy at the valence-band top of 5.42 eV at a charge of −2, 9.01 eV at −3 and 11.88 eV at −4, though perhaps on another site. So a stable charge or a level may be missing or wrong here. Whether a charge more positive than 0 is stable isn't known, since that turns on an energy that this method can't give. Whether a charge more negative than 0 is stable isn't known, since that turns on an energy that this method can't give. The hybrid ran only on its structures, so a level beside a charge of −2 isn't settled here either.", "As the Fermi level rises through the gap, the defect's charge seems to go from +2 to 0, then −2. (+2/0) lies 0.52 eV above the valence-band top and 3.19 eV below the conduction-band bottom. It takes more than one electron at once, but there the charge +1 lies 0.07 eV higher, so near that a negative U isn't shown. (0/−2) isn't settled, and came out 3.24 eV above the valence-band top and 0.47 eV below the conduction-band bottom. It takes more than one electron at once (negative U), and there the charge −1 lies 0.10 eV higher.", "Counting from the valence-band top, the study from r²SCAN+rVV10's energies, in HSE06's gap of 3.2 eV, has (+2/0) at 0.26 eV; (0/−2) at 2.77 eV. That puts (+2/0) 2.92 eV and (0/−2) 0.41 eV below HSE06's conduction-band bottom. Not all of that study's levels are settled.", "At a charge of 0, its nearest P (at first 2.03 Å away) moves about 0.2 Å inwards. At a charge of −2, its nearest P (at first 2.03 Å away) moves about 0.05 Å inwards. At a charge of +2, its nearest P (at first 2.03 Å away) moves about 0.4 Å outwards.", "At a charge of +1, DD-RSH-CAM leaves a force of 0.7 eV/Å, net of any in the perfect cell, on an atom of a localised state that misses being stable by 0.07 eV, so that state might gain up to some tenths of an eV by relaxing."]}, "run_times": {"this_property": ["Our DFT code, r²SCAN DFPT permittivity and Born charges with their ground state (10 atoms, 84 k-points, further k-points of its own for the field's response): 21 s on 16 vCPUs (AMD EPYC).", "Our DFT code, RPA@r²SCAN dielectric matrix at one q-point with its ground state (10 atoms, 3 k-points, 826 empty bands, 150 eV screening cutoff): 10 s on 16 vCPUs (AMD EPYC).", "Our DFT code, DD-RSH-CAM single point (10 atoms, 48 k-points): 54 s on 16 vCPUs (Intel Xeon).", "Our DFT code, DD-RSH-CAM's screened stand-in single point with band energies (10 atoms, 48 k-points, bands at 6 k-points): 73 s on 16 vCPUs (AMD EPYC).", "Our DFT code, r²SCAN single point, 2 runs (10 atoms): 4 s (48 k-points) and 12 s (192 k-points) on 4 vCPUs.", "Our DFT code, r²SCAN single point with band energies, 3 runs (10 atoms, 48 k-points): from 10 s (bands at 54 k-points) to 14 s (bands at 119 k-points) on 4 vCPUs, summing to 37 s.", "Our DFT code, HSE06 single point with band energies (10 atoms, 48 k-points, bands at 6 k-points): 75 s on 16 vCPUs (AMD EPYC).", "Our DFT code, r²SCAN single point with band energies (10 atoms, 100 k-points, bands at 4 k-points): 10 s on 4 vCPUs (AMD EPYC).", "Our DFT code, r²SCAN DFPT Γ-point phonons, permittivity and Born charges with their ground state (10 atoms, 84 k-points, further k-points of its own for the field's response): 5 s on one H100 GPU.", "pydefect, finite-size charge corrections, 16 runs: 2 to 3 s each on 4 vCPUs (AMD EPYC), summing to 44 s.", "Its runs, timed or not, include those on the perfect crystal, and the semilocal search for the defect's structures."]}}